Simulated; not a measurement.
{"series": "Capture at the (-1/-2) level of Fe_Ga in β-Ga₂O₃, alone and with a neighbouring defect", "what_changes": "the neighbour", "about": "These values are gathered from the members' own records, and the series may have further members that aren't given here. A pair of members is compared in the methods that have both. The methods disagree on it if two put it in opposite orders, each by more than any stated margin, and it's otherwise too close to tell if one is within that margin. Signs are counted likewise. A percentage is null where the mean size is within the margin. Agreement between methods doesn't show that they're right.", "quantities": [{"quantity": "the level above the valence band, in eV", "methods_and_checks": ["DFT, in supercells of 120 to 224 sites, with the screened hybrid HSE06, r²SCAN with 1/ε∞ of exact exchange (DD-r²SCAN), the middle-range hybrid HISS and plain r²SCAN. Each has its own band edges and its own curves, along the line between the two charges' minima. A small v is a vacancy. HSE06's levels passed their lab check, missing 55 measured ones, mostly in Si, Ge and GaN, by 0.13 eV on average (10% of the gap), while HISS's and r²SCAN's failed it. HSE06's differences within a host missed by 0.14 eV, nearly their own mean size, its only three in oxides were about 0.4 eV too shallow, and no gate oxide or silicon nitride was checked."], "members": [{"member": "Fe_Ga–Li_Ga", "note": "It lies on site 2 of Ga's 2 kinds (6 O at a mean 2.00 Å in the crystal) and site 2 of Ga's 2 kinds (6 O at a mean 2.00 Å in the crystal). Its own record has further notes.", "HSE06": 1.75, "DD-r²SCAN": 2.01, "HISS": 1.91, "r²SCAN": 1.55}, {"member": "Be_Ga–Fe_Ga", "note": "It lies on site 1 of Ga's 2 kinds (4 O at a mean 1.84 Å in the crystal) and site 2 of Ga's 2 kinds (6 O at a mean 2.00 Å in the crystal). Its own record has further notes. It's outside the gap in r²SCAN.", "HSE06": 4.08, "DD-r²SCAN": 4.89, "HISS": 4.4, "r²SCAN": 3.49}], "agreement": {"margin": 0.03, "all methods": {"on_each_member's_sign": {"agree": 2, "disagree": 0}, "on_each_pair's_order": {"disagree": 0}}, "DD-r²SCAN against HSE06": {"on_each_member's_sign": {"agree": 2, "disagree": 0}, "on_each_pair's_order": {"disagree": 0}, "mean_difference": 0.535, "mean_absolute_difference_as_percent_of_the_mean_size": 18.4, "mean_absolute_difference_in_changes_between_members_as_percent_of_their_mean_size": 23.6}, "HISS against HSE06": {"on_each_member's_sign": {"agree": 2, "disagree": 0}, "on_each_pair's_order": {"disagree": 0}, "mean_absolute_difference_as_percent_of_the_mean_size": 8.2, "mean_absolute_difference_in_changes_between_members_as_percent_of_their_mean_size": 6.9}, "r²SCAN against HSE06": {"on_each_member's_sign": {"agree": 2, "disagree": 0}, "on_each_pair's_order": {"disagree": 0}, "mean_difference": -0.395, "mean_absolute_difference_as_percent_of_the_mean_size": 13.6, "mean_absolute_difference_in_changes_between_members_as_percent_of_their_mean_size": 16.7}}}, {"quantity": "the mean of the two charges' relaxation energies, in eV", "methods_and_checks": ["DFT, in supercells of 120 to 224 sites, with the screened hybrid HSE06, r²SCAN with 1/ε∞ of exact exchange (DD-r²SCAN), the middle-range hybrid HISS and plain r²SCAN. Each has its own band edges and its own curves, along the line between the two charges' minima. A small v is a vacancy. These missed their lab check: 20 in HSE06, mostly in GaN, were too large by 0.17 eV on average (53% of their mean), as an offset and not a factor, though changes within a host were good to 28%."], "members": [{"member": "Fe_Ga–Li_Ga", "note": "It lies on site 2 of Ga's 2 kinds (6 O at a mean 2.00 Å in the crystal) and site 2 of Ga's 2 kinds (6 O at a mean 2.00 Å in the crystal). Its own record has further notes.", "HSE06": 1.09, "DD-r²SCAN": 1.02, "HISS": 1.16, "r²SCAN": 0.98}, {"member": "Be_Ga–Fe_Ga", "note": "It lies on site 1 of Ga's 2 kinds (4 O at a mean 1.84 Å in the crystal) and site 2 of Ga's 2 kinds (6 O at a mean 2.00 Å in the crystal). Its own record has further notes. r²SCAN's rests on an extended curve.", "HSE06": 0.98, "DD-r²SCAN": 1.05, "HISS": 1.08, "r²SCAN": 0.69}], "agreement": {"margin": 0.03, "all methods": {"on_each_member's_sign": {"agree": 2, "disagree": 0}, "on_each_pair's_order": {"agree": 0, "disagree": 0}}, "DD-r²SCAN against HSE06": {"on_each_member's_sign": {"agree": 2, "disagree": 0}, "on_each_pair's_order": {"agree": 0, "disagree": 0}, "mean_difference": 0.0, "mean_absolute_difference_as_percent_of_the_mean_size": 6.8, "mean_absolute_difference_in_changes_between_members_as_percent_of_their_mean_size": 127.3}, "HISS against HSE06": {"on_each_member's_sign": {"agree": 2, "disagree": 0}, "on_each_pair's_order": {"disagree": 0}, "mean_difference": 0.085, "mean_absolute_difference_as_percent_of_the_mean_size": 8.2, "mean_absolute_difference_in_changes_between_members_as_percent_of_their_mean_size": 27.3}, "r²SCAN against HSE06": {"on_each_member's_sign": {"agree": 2, "disagree": 0}, "on_each_pair's_order": {"disagree": 0}, "mean_difference": -0.2, "mean_absolute_difference_as_percent_of_the_mean_size": 19.3, "mean_absolute_difference_in_changes_between_members_as_percent_of_their_mean_size": 163.6}}}, {"quantity": "the classical barrier to capturing an electron, in eV, where the level is in the gap and the curves give one under 2.5", "methods_and_checks": ["DFT, in supercells of 120 to 224 sites, with the screened hybrid HSE06, r²SCAN with 1/ε∞ of exact exchange (DD-r²SCAN), the middle-range hybrid HISS and plain r²SCAN. Each has its own band edges and its own curves, along the line between the two charges' minima. A small v is a vacancy. These missed their lab check: half of 16 in HSE06 were 0.12 to 2.3 eV where the measured activation energy is under 0.09, so a high one doesn't show that the real capture is slow."], "members": [{"member": "Fe_Ga–Li_Ga", "note": "It lies on site 2 of Ga's 2 kinds (6 O at a mean 2.00 Å in the crystal) and site 2 of Ga's 2 kinds (6 O at a mean 2.00 Å in the crystal). Its own record has further notes.", "r²SCAN": 0.03}, {"member": "Be_Ga–Fe_Ga", "note": "It lies on site 1 of Ga's 2 kinds (4 O at a mean 1.84 Å in the crystal) and site 2 of Ga's 2 kinds (6 O at a mean 2.00 Å in the crystal). Its own record has further notes.", "DD-r²SCAN": 0.04, "HISS": 0.0}]}, {"quantity": "the classical barrier to capturing a hole, in eV, where the level is in the gap and the curves give one under 2.5", "methods_and_checks": ["DFT, in supercells of 120 to 224 sites, with the screened hybrid HSE06, r²SCAN with 1/ε∞ of exact exchange (DD-r²SCAN), the middle-range hybrid HISS and plain r²SCAN. Each has its own band edges and its own curves, along the line between the two charges' minima. A small v is a vacancy. These missed their lab check: half of 16 in HSE06 were 0.12 to 2.3 eV where the measured activation energy is under 0.09, so a high one doesn't show that the real capture is slow."], "members": [{"member": "Fe_Ga–Li_Ga", "note": "It lies on site 2 of Ga's 2 kinds (6 O at a mean 2.00 Å in the crystal) and site 2 of Ga's 2 kinds (6 O at a mean 2.00 Å in the crystal). Its own record has further notes. HSE06's, DD-r²SCAN's and HISS's rest on an extended curve."}, {"member": "Be_Ga–Fe_Ga", "note": "It lies on site 1 of Ga's 2 kinds (4 O at a mean 1.84 Å in the crystal) and site 2 of Ga's 2 kinds (6 O at a mean 2.00 Å in the crystal). Its own record has further notes."}]}]}